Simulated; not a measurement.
{"formula": "Ca5Zn2Ga", "space_group": "I4/mcm", "property": "magnetic moments under pressure", "method": {"name": "r²SCAN, from cells of slightly less and more volume with the shape and atoms relaxed, at 0 K", "program": "dft", "known_error": "In our tests of r²SCAN on three strongly magnetic metals, the net moment's fall with pressure was within 12% of the measured one in two of them, but three times too small in YFe₂, and in 29 crystals whose d ln m/d ln V was 1 or more, another meta-GGA found no magnetic order in half, and typically differed by a factor of two in the rest."}, "caution": "Some of these results are doubtful; see the notes after them.", "values": {"log_moment_slope_with_log_volume": null, "hydrostatic_bulk_modulus_GPa": 31.7}, "structure": {"cell": {"a": 7.687, "c": 15.755}, "sites": [["Ca", "4c", 0, 0, 0], ["Ca", "16l", 0.179, 0.679, 0.1489], ["Zn", "8h", 0.3894, 0.8894, 0], ["Ga", "4a", 0, 0, 0.25]], "relaxed_in": "r²SCAN", "starting_structure": "a calculated one from the Alexandria database"}, "ground_state": {"method": "r²SCAN", "program": "dft", "energy_above_hull_meV_per_atom": 1, "magnetic_order": "ferromagnetic", "kind_of_order_is_decided_in_this_method": false}, "notes_on_the_results": {"notes": ["With 2% less and more volume (steps of 0.02 in ln V), and the shape and atoms relaxed, in the same magnetic order, the pressure changes by +0.66 and −0.61 GPa, which is a bulk modulus of 31.7 GPa. Each 1% of volume changes a by 0.31% and c by 0.37%.", "The integral of the spin density's size, which is 0.09 μB per atom, changes by +0.03% when squeezed and by +0.72% when stretched. Those make no single slope, as where the spin state changes. The squeezed side alone gives a d ln m/d ln V of −0.02 and the stretched side 0.36, and neither counts as a result.", "The remaining notes are on the crystal's structure and ground state.", "The magnetic order is undecided, since no order with opposed spins was tried. DFT often gives a metal weak moments that the real one lacks, so this one's may not be real."]}, "run_times": {"this_property": ["r²SCAN relaxation in a fixed cell, 7 runs (16 atoms, 200 k-points, spin-polarised): from 25 s to 76 s (both of those: 2 steps) on 16 vCPUs, summing to 6.6 min."]}}